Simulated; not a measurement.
{"formula": "La6CuSb2", "space_group": "P-62m", "property": "a calculation that gave no result", "of": {"calculation": "magnetocrystalline anisotropy", "settings": {"functional": "r2SCAN", "self-consistent": false}}, "method": {"name": "magnetocrystalline anisotropy, for the crystal as relaxed in r²SCAN+rVV10", "program": "dft"}, "notes": ["The remaining notes are on the crystal's structure and ground state.", "r²SCAN+rVV10 can give a metal moments that are too large, or that the real one lacks, and can choose the wrong order."], "caution": "The crystal's structure or ground state is in some doubt; see the notes after the results.", "structure": {"cell": {"a": 8.646, "c": 4.381}, "sites": [["La", "3f", 0.422, 0, 0], ["La", "3g", 0.7658, 0, 0.5], ["Cu", "1a", 0, 0, 0], ["Sb", "2d", "1/3", "2/3", 0.5]], "relaxed_in": "r²SCAN+rVV10", "starting_structure": "a calculated one from the Alexandria database"}, "ground_state": {"method": "r²SCAN+rVV10", "program": "dft", "energy_above_hull_meV_per_atom": 37, "magnetic_order": "ferromagnetic", "kind_of_order_is_decided_in_this_method": false}, "notes_on_the_results": {"notes": ["The anisotropy is not settled, since the spins' response to spin–orbit coupling could not be solved.", "The remaining notes are on the crystal's structure and ground state.", "The magnetic order is undecided, since the lowest states are too close to rank with confidence.", "In its magnetic order, a distortion strains the crystal by up to 0.7% and shifts atoms by up to 0.04 Å, which is averaged out in the structure that is given."]}, "run_times": {"this_calculation": ["r²SCAN single point with force-theorem magnetic anisotropy, stopped by an error (9 atoms, 150 k-points, spin-polarised): 5.4 min on 16 vCPUs (Intel Xeon)."]}}